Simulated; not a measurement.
{"molecule": "InMe(NMe3)", "what": "The cross section and rate for the ionisation of methyl(trimethylamine)indium by electrons, with its polarisability, in the gas", "formula": "C4H12InN", "ligands": {"Me": "methyl", "NMe3": "trimethylamine"}, "about": "Each species is calculated as one molecule in vacuum, in its lowest form found. Molecules are chosen to fill series, and some have never been made.", "series": ["The ions of MMe(NMe3), in the gas", "The ions of In(NMe3)X, in the gas", "The ions of InMeL (L neutral), in the gas", "The ions of InMeₙ(NMe3), in the gas"], "method": {"structure": "The lowest form found of the neutral, a singlet, from starts that the learned potential OrbMol-v2 proposed. It was relaxed in ωB97X-D3(BJ), in PySCF.", "cross_section": "The binary-encounter-Bethe (BEB) model of Kim and Rudd (Phys. Rev. A 50, 3954), a formula with no fitted constant, on the binding and kinetic energies of Hartree–Fock orbitals from PySCF 2.15.1. Those are in def2-TZVP. The level with the largest share (98%) of the orbital that ωB97X-D3(BJ)'s ion lacks is moved to ωB97M-V's vertical ionisation energy, as is any that lies above that, and the others keep Hartree–Fock's energies, which are often too deep. The rates depend strongly on those levels, so they're rougher than the peak. It's the total over all the ions that a collision gives, but leaves out excitation followed by autoionisation. Orbitals of like energies are listed together. Atoms beyond Ne have that basis uncontracted, and SBKJC core potentials, after Huo and Kim (Chem. Phys. Lett. 319, 576). Ionisation from those cores is left out.", "on_G₀W₀'s_levels": "The same sum, on ωB97X-D3(BJ)'s orbitals in that basis, with their binding energies from PySCF's G₀W₀ (density-fitted, by analytic continuation), and with no level moved. Each estimates a band of the photoelectron spectrum, without spin–orbit coupling, though beyond about 20 eV a real band often breaks up into satellites. Levels that DFT puts deeper than 40 eV only keep DFT's energies, and are marked so. A level's make-up is Löwdin's, in the free atoms' orbitals.", "dipole_and_polarisability": "ωB97M-V without its VV10 term, in PySCF, with all electrons in x2c-TZVPPall and diffuse functions. The polarisability is the electronic part alone, from the dipole in small static fields."}, "checks_against_measurements": ["On 13 measured peak cross sections of main-group molecules (etchants, CO2 and halides of Si, Ga, Ge and Sn), BEB on Hartree–Fock's levels is off by a mean of 1.54 Å² (20.6%), and it misses the limits that were set beforehand (20% in values, 50% in their differences, and 85% of those with the right sign). Its mean signed error is -9.8%, and its largest is 3.71 Å². Its differences between related molecules are 38% off, and 10 of the 11 that are clearly not zero have the right sign. On those 13, BEB on G₀W₀'s levels is off by 22.7%, and misses the limits too. On 7 more (alcohols, oxides of nitrogen and C2H2), which are too few to judge, the two are off by 12.5% and 20.6%, or 16.1% and 19.5% with a rough value for SiMe4.", "The rates, and the cross sections away from the peak, aren't checked.", "On 240 measured photoelectron bands up to 20 eV, of 50 small closed-shell molecules with no metal (matched in order), G₀W₀ is off by a mean of 0.24 eV (1.6%) and at most 1.0 eV, which passes the limit of 3% that was set beforehand. On 58 measured first bands of closed shells, many with heavy atoms, G₀W₀ is off by a mean of 0.15 eV (1.3%) and at most 0.5 eV, which passes the limit of 3% that was set beforehand. Radicals' aren't checked.", "On 16 measured polarisabilities (of hydrides, halides, three metallocenes and OsO4), ωB97M-V is off by a mean of 0.31 Å³ (3.6%), which passes the limit of 6% that was set beforehand, as do its trends. It had no case like this one, so this counts as unchecked."], "vertical_ionisation_energy_eV": {"ωB97M-V": 6.7, "PBE0-D3(BJ)": 6.55, "r²SCAN-D4": 6.53, "B2GP-PLYP-D3(BJ)": 6.64, "CCSD(T)": 6.74}, "Hartree–Fock_orbitals_[binding_eV,kinetic_eV,electrons]": [[6.5, 20.9, 2, "moved to the ionisation energy"], [10.3, 37.5, 2], [12.1, 27.8, 2], [13.6, 26.1, 4], [14.4, 34.6, 4], [14.7, 29.3, 2], [15.5, 27.8, 4], [17.8, 30.9, 4], [18.4, 26.8, 2], [22.6, 38.5, 2], [23.6, 39.0, 2], [26.4, 117.8, 6], [26.5, 65.8, 2], [26.5, 82.4, 4], [26.5, 94.4, 2], [34.2, 46.5, 2], [95.9, 89.6, 6], [143.2, 59.8, 2], [305.9, 436.0, 8], [424.2, 601.9, 2]], "BEB_cross_section_Å²": {"8 eV": 0.59, "10 eV": 1.45, "12 eV": 2.33, "15 eV": 3.93, "20 eV": 7.55, "30 eV": 12.8, "50 eV": 17.3, "70 eV": 18.2, "100 eV": 17.6, "200 eV": 14.1, "500 eV": 8.36, "1000 eV": 5.11}, "its_peak": {"eV": 72, "Å²": 18.2}, "BEB_rate_coefficient_for_Maxwellian_electrons_m³_per_s": {"kT = 2 eV": {"value": 1.6e-15, "with_the_methods'_highest_and_lowest_ionisation_energies": [1.6e-15, 1.8e-15]}, "kT = 3 eV": {"value": 7.5e-15, "with_the_methods'_highest_and_lowest_ionisation_energies": [7.4e-15, 8.1e-15]}, "kT = 5 eV": {"value": 3.3e-14, "with_the_methods'_highest_and_lowest_ionisation_energies": [3.3e-14, 3.5e-14]}, "kT = 10 eV": {"value": 1.4e-13, "with_the_methods'_highest_and_lowest_ionisation_energies": [1.4e-13, 1.4e-13]}}, "on_G₀W₀'s_levels": {"G₀W₀_levels_[binding_eV,kinetic_eV,electrons,make-up]": [[6.7, 24.1, 2, "34% In 5s, 29% C 2p"], [9.3, 41.5, 2, "47% N 2p, 21% C 2p"], [11.4, 24.9, 2, "45% In 5s, 32% C 2p"], [12.7, 26.7, 4, "57% C 2p, 38% H 1s"], [13.5, 34.9, 4, "52% C 2p, 30% H 1s"], [13.8, 30.3, 2, "57% C 2p, 40% H 1s"], [14.6, 28.5, 4, "60% C 2p, 35% H 1s"], [16.5, 31.9, 4, "50% C 2p, 23% H 1s"], [16.8, 26.7, 2, "49% C 2p, 22% N 2p"], [20.3, 39.7, 2, "36% H 1s, 24% C 2p"], [20.6, 44.2, 2, "43% C 2s, 37% H 1s"], [22.9, 118.2, 10, "97% In 4d"], [23.5, 38.7, 4, "46% C 2s, 30% H 1s"], [29.2, 47.2, 2, "43% N 2s, 26% C 2s"], [83.6, 89.9, 6, "100% In 4p", "DFT's"], [126.7, 60.5, 2, "100% In 4s", "DFT's"], [279.9, 435.5, 8, "99% C 1s", "DFT's"], [393.1, 601.4, 2, "100% N 1s", "DFT's"]], "BEB_cross_section_Å²": {"8 eV": 0.529, "10 eV": 1.41, "12 eV": 2.37, "15 eV": 4.44, "20 eV": 8.6, "30 eV": 14.6, "50 eV": 19.5, "70 eV": 20.3, "100 eV": 19.6, "200 eV": 15.6, "500 eV": 9.21, "1000 eV": 5.62}, "its_peak": {"eV": 70, "Å²": 20.3}, "BEB_rate_coefficient_for_Maxwellian_electrons_m³_per_s": {"kT = 2 eV": 1.6e-15, "kT = 3 eV": 7.9e-15, "kT = 5 eV": 3.7e-14, "kT = 10 eV": 1.6e-13}, "agreement": "Its first level, at 6.72 eV, is within 1% of ωB97M-V's vertical ionisation energy. Its peak is 12% above that on Hartree–Fock's levels, and its rate at kT = 3 eV is 5% above theirs."}, "in_ωB97M-V": {"dipole_moment_D": 3.44, "mean_polarisability_Å³": 17.7}, "atoms_in_ωB97X-D3(BJ)_Å": "In 0.000 0.000 0.000; C 1.269 0.324 1.820; H 1.203 1.368 2.178; H 1.009 -0.330 2.673; H 2.331 0.135 1.581; C -2.099 -1.199 2.250; N -2.090 0.105 1.593; C -1.972 1.190 2.563; C -3.268 0.276 0.747; H -2.116 -1.995 1.490; H -2.982 -1.326 2.908; H -1.189 -1.313 2.856; H -1.067 1.048 3.169; H -1.886 2.151 2.034; H -2.853 1.238 3.236; H -3.298 -0.521 -0.011; H -4.206 0.247 1.338; H -3.210 1.241 0.222", "run_times": ["ωB97X-D3(BJ) relaxations of a neutral species, with its vibrations, and its single points in four functionals and with spin–orbit coupling, and its ions at that structure, its Hartree–Fock orbitals and its dipole in small fields, in PySCF (18 atoms): 943 s on 8 vCPUs (AMD EPYC).", "ωB97X-D3(BJ) single points of a neutral and its cation, with the neutral's Hartree–Fock orbitals and G0W0 levels, in PySCF (18 atoms): 69 s on 8 vCPUs (Intel Xeon)."]}